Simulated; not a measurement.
{"formula": "BaCuSnSb", "space_group": "Cmcm", "property": "optical response and colour of a metal", "method": {"name": "r²SCAN+rVV10", "program": "dft", "known_error": "In our tests on 21 metals, its reflectance near 633 nm missed the measured one by 4 percentage points in the median, but by 19 to 28 in copper, TiN and AuAl₂, and in an earlier test by 38 in VN."}, "notes": ["The spectrum is that of independent particles, without local fields or spin–orbit coupling. The free electrons' damping isn't calculated, but taken as 0.1 eV. The transitions between bands are smeared by 0.1 eV, and their lifetimes, which would smooth peaks and dips, are left out.", "A reflectance is a flat surface's at normal incidence, and the colour is that of its mirror reflection in daylight. They and ε are means over polarisations. The film is free-standing and has that mean ε, and the sunlight is AM1.5G. The sphere is far smaller than the wavelength, and a value for a range is a mean over photon energy.", "r²SCAN+rVV10 puts the filled d bands of Cu too high, so any transitions from them begin too low, in a true metal by some tenths of an eV.", "The lowest plasmon is taken as the first energy at which ε₁ rises through zero with an ε₂ under 2, or under 5 if that zero is sharp. The strongest peak of energy loss can lie far higher. Over 8 eV ε₁ often grazes zero, so the plasmon can be many eV wide, and another zero could have counted. Its energy hasn't been tested against measurement."], "values": {"unscreened_plasma_energy_of_free_electrons_eV": 3.93, "least_unscreened_plasma_energy_over_polarisations_eV": 1.88, "polarisation_of_plasmon_and_onset": "along c", "lowest_plasmon_eV": 11.41, "interband_onset_eV": null, "reflectance_percent": {"450 nm": 49, "550 nm": 48, "633 nm": 53, "650 nm": 54}, "permittivity_at_633_nm": {"ε1": -3.0, "ε2": 14}, "interband_ε2": {"0.5 eV": 47, "0.75 eV": 37, "1 eV": 22, "1.25 eV": 21, "1.5 eV": 20, "2 eV": 14, "3 eV": 10, "5 eV": 7.9}, "plasmonic_quality_−ε1/ε2_at_633_nm": 0.21, "colour_CIELAB": {"L*": 76, "a*": 2, "b*": 0, "C*": 2}, "sunlight_absorbed_by_an_opaque_piece_percent": 43, "daylight_through_a_10_nm_film_percent": 33, "width_of_hyperbolic_range_eV": 0.0, "absorption_of_a_small_sphere_in_water_um2_per_um3": {"400 to 700 nm": 20, "700 to 1350 nm": 6.6}, "mean_interband_ε2_from_800_to_2500_nm": 28}, "structure": {"cell": {"a": 4.776, "b": 18.797, "c": 4.811}, "sites": [["Ba", "4c", 0, 0.1043, 0.25], ["Cu", "4c", 0, 0.3174, 0.25], ["Sn", "4c", 0, 0.7497, 0.25], ["Sb", "4c", 0, 0.4564, 0.25]], "relaxed_in": "r²SCAN+rVV10", "starting_structure": "a calculated one, made by putting other elements into a structure from the Materials Project or the Crystallography Open Database and relaxing it with the learned potential PET-OMat"}, "ground_state": {"method": "r²SCAN+rVV10", "program": "dft", "energy_above_hull_meV_per_atom": 31, "magnetic_order": "none"}, "notes_on_the_results": {"notes": ["The free electrons' plasma energy is 3.93 eV (4.5 along a, 1.9 along b and 4.8 along c). The plasmon is given for light polarised along c, where the crystal conducts best. With the transitions between bands, the lowest plasmon lies at 11.41 eV, where that polarisation's ε₁ rises through zero and ε₂, with the free electrons' part, is 0.59.", "For light polarised along c, the ε₂ of the transitions between bands is already over 1 at 0.3 eV, the lowest energy that is looked at, so no onset is given. A clear window, in which it stays under 1 just above the plasmon, is looked for only where the plasmon lies under 5 eV.", "At 633 nm, by axis, ε is −1.2 + 7.6i along a, 5.5 + 17i along b and −13 + 18i along c. Depending on the polarisation, it reflects 41% along a, 47% along b and 69% along c, a contrast of 28 points.", "The absorption of a small sphere of it in water has no strong, clear peak between 0.5 and 5 eV, but rises to 65 μm² per μm³ by 5 eV. The sphere's plasmon needs ε₁ near −3.5 and a small ε₂.", "From 0.39 eV to 4.54 eV, ε₁ is negative for one polarisation and positive for another. But to count as hyperbolic it has to be larger in size than ε₂ in both, and no such range is 0.05 eV wide. Within that stretch it comes nearest at 1.12 eV, where ε is −19 + 14i along a, 9.7 + 22i along b and −9.5 + 30i along c."]}, "run_times": {"this_property": ["r²SCAN+rVV10 single point with independent-particle optics (8 atoms, 270 k-points, 135-point k-mesh for the optics, 129 bands, k·p interpolation between the k-points): 82 s on 4 vCPUs (AMD EPYC)."]}}